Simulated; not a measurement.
{"formula": "CrO(PO4)", "space_group": "Cc", "property": "relaxed structure and formation energy", "method": {"name": "r²SCAN+U (U = 1 eV on Cr)", "program": "dft", "known_error": "On oxides and halides with a U in our tests, it missed measured formation enthalpies by 0.03 eV per atom and volumes by 1% on average. Its competing phases and elements may have used any of our builds. Put on one zero, their energies agreed within 0.13 meV per atom in nine of ten, but about one magnetic run in fifty ended in another state."}, "notes": ["DFT took every step of the relaxation. No distortion of lower symmetry was looked for, except any that an order of spins or orbitals brings, so the crystal may be unstable against one.", "The hull is built from a list of measured and predicted phases of these elements, in the same method. Most of those were relaxed by a learned potential and then loosely by DFT, which in a few left the potential's cell as it was.", "The energies of the metals with a U, and of O₂, F₂ and Cl₂, each have a shift that is fitted to measured formation enthalpies.", "A label such as O1 counts that element's sites, in the structure's order.", "The formation energy is relative to Cr's fitted energy, black P (measured enthalpies usually start from red P or else from white P, which lies higher) and O₂'s fitted energy.", "Its gap is called direct or indirect in the zone of the magnetic cell, which is twice as large as the crystal's primitive cell and folds its bands.", "In our tests on oxides, the gap in r²SCAN with a U missed measured ones by 0.5 eV on average, and was about as often too wide as too narrow.", "r²SCAN+U can choose the wrong magnetic order, or give one to a crystal that really has none."], "caution": "Some of these results are doubtful; see the notes after them.", "structure": {"cell": {"a": 7.088, "b": 6.885, "c": 7.765, "beta": 100.59}, "sites": [["Cr", "4a", 0, 0.2072, 0], ["P", "4a", 0.2094, 0.4602, 0.7235], ["O", "4a", 0.0266, 0.424, 0.1466], ["O", "4a", 0.1308, 0.0506, 0.097], ["O", "4a", 0.1658, 0.3313, 0.8702], ["O", "4a", 0.2708, 0.335, 0.5798], ["O", "4a", 0.3748, 0.3958, 0.2876]], "relaxed_in": "r²SCAN+U (U = 1 eV on Cr)", "before_relaxation": {"source": "a calculated one from the Alexandria database", "space_group": "Cc", "cell": {"a": 7.138, "b": 7.088, "c": 7.829, "beta": 101.98}, "sites": [["Cr", "4a", 0, 0.2103, 0], ["P", "4a", 0.209, 0.4555, 0.7217], ["O", "4a", 0.0262, 0.4291, 0.1412], ["O", "4a", 0.1382, 0.0603, 0.1068], ["O", "4a", 0.1624, 0.3297, 0.866], ["O", "4a", 0.2705, 0.332, 0.5798], ["O", "4a", 0.3766, 0.405, 0.2893]]}}, "values": {"formation_energy_eV_per_atom": -2.075, "energy_above_hull_meV_per_atom": 42, "band_gap_eV": 1.88, "gap_is_direct": false, "least_direct_gap_eV": 1.91, "density_g_per_cm3": 2.91, "volume_Å3_per_atom": 13.3, "magnetic_order": "antiferromagnetic", "kind_of_order_is_decided_in_this_method": true, "net_moment_μB_per_formula_unit": 0.0, "dimensions_of_bonding": 3, "is_polar": true, "nearest_neighbours_Å": {"P–O": 1.52, "Cr–O": 1.53}, "neighbours": {"Cr": "5 O (1 at 1.53 and 4 at 1.86 to 1.89 Å) [CrO₅ square pyramid]", "P": "4 O at 1.52 to 1.55 Å", "O1, O3, O4 and O5": "1 P at 1.52 to 1.55 Å and 1 Cr at 1.86 to 1.89 Å (P–O–Cr 129 to 154°)", "O2": "1 Cr at 1.53 Å"}, "lowest_mixture_of_other_formulas": [{"formula": "CrPO4", "space_group": "Imma", "share_of_atoms": 0.857, "formation_energy_eV_per_atom": -2.47, "structure_is_from": "the Materials Project"}, {"formula": "O2", "share_of_atoms": 0.143}], "energy_above_that_mixture_meV_per_atom": 42}, "notes_on_the_results": {"notes": ["Through its 5 O, Cr shares corners with 4 P. Through its 4 O, P shares corners with 4 Cr.", "Another structure of this formula, one from the Materials Project in space group P4/n, lies 15 meV per atom below the crystal. That structure has a formation energy of −2.090 eV per atom and 11.5 Å³ per atom, and is listed with 14 atoms in its primitive cell. On its own mesh of k-points, that structure's gap is 1.9 eV in r²SCAN+U (a full calculation may find another magnetic order, and a gap that differs by about 1 eV).", "Occupations of the d shells' natural orbitals, out of 1 for each spin, with U = 1 eV on Cr: Cr, majority 0.97, 0.46, 0.45, 0.43, 0.35 and minority 0.39, 0.34, 0.33, 0.32, 0.17.", "The electrons with a U may settle in several states, and this is the lowest that a search found in this cell."]}, "run_times": {"relaxation_and_ground_state": ["The learned potential PET-OMat, first guess at the structure, which DFT may not use (14 atoms): 11 s on 4 vCPUs (Intel Xeon).", "r²SCAN+U single point, 20 runs: from 8 s (14 atoms, 30 k-points, light settings) to 26 s (28 atoms, 18 k-points, spin-polarised, light settings) on 4 vCPUs, summing to 5.9 min.", "r²SCAN+U single point, 18 runs (spin-polarised): from 9 s (28 atoms, 16 k-points, light settings) to 48 s (28 atoms, 120 k-points) on 16 vCPUs, summing to 4.9 min.", "r²SCAN+U search for the lowest filling of the orbitals, 4 runs (spin-polarised, light settings): from 13 s to 35 s (both of those: 14 atoms, 16 k-points) on 4 vCPUs (AMD EPYC), summing to 81 s.", "r²SCAN+U relaxation, 4 runs (14 atoms, spin-polarised): from 10 s (50 k-points, 2 steps) to 35 s (48 k-points, 16 steps) on 16 vCPUs, summing to 68 s.", "r²SCAN+U single point with band energies, 2 runs (28 atoms, 120 k-points, spin-polarised): 71 s (bands at 81 k-points) and 73 s (bands at 22 k-points) on 16 vCPUs (Intel Xeon).", "Together these used 2.7 vCPU-hours."]}}